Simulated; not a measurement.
{"film": "amorphous Ga–Zn oxide (Ga:Zn = 1:2)", "defect": "one added H", "method": "Plane-wave PAW DFT in VASP 6.6.1, with the potentials In_d, Ga_d_GW, Zn, O and H, at 450 eV, in a periodic amorphous cell of about 72 metal atoms, made self-consistent at the one k-point (¼, ¼, ¼). Each run begins with a rough one in PBEsol, which in a charged cell gives a BRMIX warning, as it starts from neutral atoms. Every run is a single point at a structure that r²SCAN relaxed in our DFT code, in a cell that a learned potential had quenched. A defect's structure is a minimum from a search about one site. It needn't be the lowest there, nor its charge the stable one. The cell has one defect for about 100 O, and a uniform background cancels any charge. Its O are matched to the perfect film's by the least movement, which also names any vacant site, and a distance from the defect is from the nearest of that site and its H. r²SCAN and LAK are meta-GGAs, and HSE06 is a screened hybrid. A shift is a core electron's binding energy, as XPS sees it, less its element's mean in the perfect cell. An initial-state shift has no hole, and is that of the depth of r²SCAN's 1s level, for the metals too. A shift with the hole comes from the cost in total energy of taking an electron from one atom's O 1s, In 3d, Ga 2p or Zn 2p shell and out of the cell, while the valence electrons relax, without spin, and the atoms and the other core electrons are held. That cost less the 1s level's depth is set against its mean over eight O, or two atoms of that metal, drawn at random from the perfect cell, and the difference is added to the initial-state shift. A defect's cell is aligned with the perfect one on the levels of the half of the atoms that lie furthest from the defect. The atoms described are any hydroxyl's O, the nearest metal to any H on metal and, where electrons are trapped, the nearby metal or pair of metals whose spheres gain most s electrons in r²SCAN. Beside an H, those must also match the metals that hold the electrons in our DFT code. If that leaves no O or no metal, the most changed one is added, which is that within 4 Å whose 1s level the defect moves most, up or down. In, Ga and Zn count as bonded to O within 2.65, 2.35 and 2.5 Å, and to H within 2.45, 2.2 and 2.25, and H to O within 1.3.", "film's_making": "The film is modelled by 7 cubic, periodic and stoichiometric cells of 156 atoms, with no surface and no hydrogen of their own. A learned potential cooled each from a melt, at 30 K/ps from 1,900 to 700 K, at no pressure. Most compositions were cooled more slowly, but those like this one then tend to crystallise. 1 more of this film's cells was dropped for beginning to crystallise. r²SCAN relaxed the cells to zero pressure, though a cube keeps a shear stress of about 1 GPa, and aged them: it put a vacancy (neutral, and +2) or a proton at each O, or a hydride beside each metal atom, relaxed, undid that and relaxed again, and kept any form that was over 0.04 eV lower with no O–O or metal–metal bond. A wider search can still find lower ones. A sputtered or ALD film isn't made so, and its structure may differ.", "known_errors": "An initial-state shift can have the wrong sign beside a defect: in our first 450 or so defects, r²SCAN's hole added 0.4 to 1.0 eV at a hydroxyl, and took 0.3 to 1.0 eV from a metal with trapped electrons, 0.2 ± 0.1 from a hydride's metal and 0.1 ± 0.2 from an O beside a vacancy. Beside a charged defect that was alone, with no free carriers, the shifts would be roughly 0.2 eV higher for each positive charge and lower for each negative one, which can be 100% of them, and that isn't added. The few drawn atoms leave the zero of the shifts with a hole unsure by about 0.04 eV, or 8% of a shift of 0.5 eV. In five defects' cells, a cutoff of 600 eV or four k-points moved r²SCAN's shifts by at most 0.01 eV, or 2% of their mean size. Between gases, such shifts were within about 5% of those of PySCF with all electrons, though each metal had only two or three gases. No larger cell was tried, and no second code has repeated a film.", "lab_check": "Against hydroxyls' measured O 1s shifts in eight crystalline hydroxides and oxyhydroxides, r²SCAN's were 14% (0.16 eV) off on average, mostly too small, which passes our bar of 25%. LAK's and HSE06's were 12% off. In amorphous InGaZnO₄, ZnGa₂O₄ and ZnAl₂O₄, seven separations of O 1s from a metal's line, less the same in that metal's own oxide, were 92% (0.23 eV) off in r²SCAN, which misses that bar, though the sources themselves scatter by 0.1 to 0.3 eV. The shifts of metal–metal bonds in GaSe and InSe had the right sign and were 33% too small, but are too few for a test. No shift at a vacancy or a hydride was checked.", "series": "XPS shifts: added H atoms in amorphous Ga–Zn oxide (Ga:Zn = 1:2)", "cell": {"name": "cell 6, site 99", "atoms_with_no_defect": "Ga24 Zn48 O84", "side_Å": 12.54, "film's_density_g/cm³": 5.14}, "charge": "−1", "hydrogen_is": "H on metal", "atoms_within_4_Å_of_the_defect_or_described_below,_by_their_numbers_in_this_cell,_xyz_in_Å": "H 156: 0.00 0.00 0.00; Ga 16: 1.02 1.15 0.23; Ga 14: -1.41 -0.03 -1.95; O 75: 0.18 -0.90 -2.41; O 99: -2.54 -0.72 -0.51; O 108: 2.65 0.42 0.83; O 153: 0.91 2.52 -0.97; O 136: 0.84 2.09 1.88; Zn 37: 0.43 -2.65 -1.30; O 130: -2.21 1.36 1.48; O 134: -1.70 1.78 -1.77; O 90: -0.87 -2.96 0.15; Zn 70: -0.77 1.36 2.75; Zn 60: 2.23 -0.74 -2.27; O 83: 2.41 -2.14 -0.81; Zn 24: -2.17 2.64 -0.01; Ga 9: -3.19 -0.11 1.28; O 121: -0.04 -0.27 3.49; Zn 54: -0.10 2.50 -2.63; Ga 10: 3.41 -1.21 0.49; Ga 18: -2.55 -2.59 -0.45; O 142: 3.32 0.76 -1.85; Zn 61: 2.64 1.37 2.54", "about_this_form": ["This form came from a search for H on metal, which usually isn't the lowest at this charge: in r²SCAN a hydroxyl beside a metal–metal bond is often lower.", "The film doesn't go back once this defect is undone, so its changes include a lasting rearrangement."], "atoms": [{"line": "O 1s of atom 142", "is": "the most changed O within 4 Å", "neighbours_(and_how_many_O_each_metal_has)": "Ga at 1.85 Å (4 O), Zn at 1.90 Å (4 O), Zn at 1.97 Å (4 O)", "from_the_defect_Å": 3.88, "in_the_perfect_film": "Ga at 1.87 Å (4 O), Zn at 1.98 Å (4 O), Zn at 2.02 Å (4 O), Ga at 2.28 Å (5 O)", "moved_from_there_Å": 0.4, "initial-state_shift_in_r²SCAN_eV": -0.37, "of_which_the_change_from_the_perfect_film_eV": -0.42, "shift_with_the_hole_eV": {"r²SCAN": -0.4, "LAK": -0.37, "HSE06": -0.4}}, {"line": "Ga 2p of atom 16", "is": "the nearest metal to an H on metal", "neighbours": "O at 1.82, 1.89 and 1.90 Å; H at 1.56 Å; nearest metal Zn at 2.83 Å", "from_the_defect_Å": 1.56, "in_the_perfect_film": "O at 1.83, 1.88, 1.90, 1.99 and 2.28 Å; nearest metal Zn at 2.90 Å", "moved_from_there_Å": 0.51, "initial-state_shift_in_r²SCAN_eV": -0.09, "of_which_the_change_from_the_perfect_film_eV": -0.15, "shift_with_the_hole_eV": {"r²SCAN": -0.21, "LAK": -0.2, "HSE06": -0.25}}], "other_atoms_within_4_Å": {"columns": "the atom (and its neighbours), its distance from the defect in Å, its initial-state shift in r²SCAN, and the change in that from the perfect film, in eV", "rows": ["Ga 14 (4 O) 2.40 0.19 0.03", "O 75 (GaZn3, was Ga2Zn) 2.58 0.35 0.08", "O 99 (Ga3Zn) 2.68 0.82 0.03", "O 108 (Ga2Zn) 2.81 -0.03 0.08", "O 153 (GaZn2) 2.85 -0.51 0.06", "O 136 (GaZn3) 2.93 -0.01 0.13", "Zn 37 (4 O) 2.98 0.42 -0.24", "O 130 (GaZn2) 2.99 -0.27 0.10", "O 134 (GaZn2) 3.03 -0.02 -0.04", "O 90 (Ga2Zn) 3.09 0.16 0.00", "Zn 70 (4 O) 3.16 -0.50 0.01", "Zn 60 (4 O) 3.27 0.27 -0.17", "O 83 (GaZn3) 3.32 0.70 -0.19", "Zn 24 (4 O) 3.42 -0.24 0.07", "Ga 9 (4 O) 3.44 0.30 0.07", "O 121 (GaZn2) 3.50 -0.38 0.06", "Zn 54 (4 O) 3.63 -0.02 0.05", "Ga 10 (4 O) 3.66 0.22 0.05", "Ga 18 (4 O) 3.66 0.26 0.06", "Zn 61 (4 O) 3.91 0.18 0.04"]}, "initial-state_shifts_in_r²SCAN_of_the_cell's_84_O": {"mean_change_from_the_perfect_film_of_the_11_within_4_Å_eV": -0.01, "greatest_eV": {"here": 0.82, "at_the_same_sites_in_the_perfect_film": 0.89}, "number_over_+0.8_eV": {"here": 1, "at_the_same_sites_in_the_perfect_film": 1}}, "rough_addition_to_the_shifts_beside_the_defect_if_it_were_alone,_with_no_background_or_free_carriers,_as_a_point_charge_in_the_film's_calculated_static_permittivity_eV": -0.25, "mean_seconds_for_one_hole_on_16_vCPUs,_with_the_last_two_starting_from_r²SCAN's_orbitals": {"the start in PBEsol": 199, "r²SCAN": 233, "LAK": 239, "HSE06": 1962}, "run_times": ["r²SCAN ground state, with core levels and field gradients, in VASP, 2 runs (156 to 157 atoms): 472 to 522 s each on 16 vCPUs (AMD EPYC, Intel Xeon).", "single points with a core hole in r²SCAN, then LAK, then HSE06, in VASP, 2 runs (157 atoms): 2,246 to 3,021 s each on 16 vCPUs (AMD EPYC, Intel Xeon).", "LAK ground state, with core levels and field gradients, in VASP (157 atoms): 904 s on 16 vCPUs (AMD EPYC).", "HSE06 ground state, with core levels and field gradients, in VASP (157 atoms): 3,261 s on 16 vCPUs (AMD EPYC)."]}